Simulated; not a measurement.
{"film": "amorphous La₂Si₂O₇", "gas": "H₂O", "bond": "Si–O", "reaction": "Si–O + H₂O → Si–OH + H–O", "method": "Plane-wave PAW DFT in VASP 6.6.1, at Γ, in fixed periodic cells with one molecule and no spin. The learned potential PET-MAD, with D3(BJ), proposed paths from each bond's roomiest sides, chose the bonds that DFT repeats, and chose the optimiser's steps. r²SCAN+rVV10 converged every minimum and saddle on its own forces at 400 eV, and relaxed down both sides of each saddle. Vibrations, and the energies that an outcome or a doubt quotes, are also at those settings. The other energies are single points at those structures, at 600 eV and with harder PAW datasets for most non-metals, in r²SCAN+rVV10, r²SCAN, rev-vdW-DF2 and PBE0-D3(BJ), of which the last three may prefer other structures. The top and the products were also tried as a triplet and with opposed spins, in r²SCAN+rVV10.", "cells": "The film is modelled by 6 periodic cells, with no surface, which were chosen from 8 for a low energy, a wide gap and few dangling bonds. First the learned potential PET-MAD-S 1.6 quenched them from the melt at a median of about 70 K/ps, with springs to keep hot anions from pairing. r²SCAN, in an earlier build of our DFT code, then aged each by keeping whichever of over 100 local disturbances lowered it, and r²SCAN+rVV10 relaxed it to zero stress. This record uses 3 of them, with their atoms relaxed again in VASP.", "atoms_in_a_cell": {"La": 20, "O": 70, "Si": 20}, "check_against_measurements": "These reactions missed our check against the literature, which is thin, and covers only H₂O and H₂ at Si–O, Ge–O, Si–Si and Si–N. With zero-point energies, r²SCAN+rVV10's lowest energies of reaction were 0.5 to 1.6 eV under four measured enthalpies, in silica, a sodium silicate and amorphous silicon, with one sign right. That mean error of 1.1 eV, or 530% of their size, misses both our first mark of 35% and the looser 0.3 eV that replaced it. Looking afterwards, we found each measured value between our lowest and typical ones, so these quickly made cells' most strained bonds are probably weaker than those that such measurements see. Only two of three measured orders were right, as H₂ came out harder to free from silicon than from its nitride. Two barriers met their mark of 25% on average, which says little: H₂'s release from silicon was 36% too high, and SiO₂'s typical barrier for H₂O matched a value that a model only extrapolates from the growth of cracks.", "known_errors": "In 14 such reactions of small molecules, all four functionals put the top too low against CCSD(T), by 0.16 to 0.23 eV on average (12 to 18%). So their agreement doesn't bound the error, and a rate may be 10³ to 10⁴ times too high at 25 °C, though tunnelling would raise the true one. Their energies of reaction were 0.03 to 0.05 eV off (4 to 8%). At 26 bonds in films, none of them a sulphide or selenide, our second DFT code agreed in r²SCAN+rVV10 to about 0.01 eV (1 to 2%). So did a 2×2×2 mesh, but for In₂O₃ and silicon's Si–Si, where it was 0.05 to 0.08 eV higher (3 to 13%). The search can miss the molecule's lowest pose near a bond, which leaves a barrier too low. The rest is by the learned potential. In a cell twice as wide, tops moved by 0.05 eV on average (3%) and products by 0.08 eV (13%), mostly down. The choice of random bonds leaves a typical value unsure by about 0.2 eV (11% of a top, and 27% of an energy of reaction), and a lowest value depends on these cells' few most strained bonds. The search is less sure in a film with a metal. In three of six such cases, twice the effort found a top or products 0.3 to 0.4 eV lower (about half the lowest values' mean size). It moved medians by up to 0.4 eV (45% of their mean size) for H₂O, and by up to 1.9 eV (160%) for HBr in Al₂O₃, so a large molecule's typical values in a dense film mean little.", "definitions": "The molecule H–Y splits across one of the film's bonds M–X, to give M–Y and X–H. Here M is Si, X is O, and Y is the molecule's O. In a silicate X may have no second Si, so that the reaction there cuts no bridge between two Si. Energies over the free gas include the strain of making room in a cell of fixed volume, which a surface would spare, and which can outweigh the bonds' own energies in a dense film or for a large molecule. The molecule reacts alone, inside the film. A second molecule, a surface, a charge or a radical can lower the barrier greatly. Other reactions, as where H goes to an atom that isn't bonded to M, weren't searched, and may be easier or end lower. These products too may lie lower once they have moved further apart. The top is the path's highest saddle, and the barrier counts from the lowest minimum found before it, which is usually the intact molecule near the bond or bound to M. Its way through the film to that minimum isn't included, and may be the slower step. The potential also proposed other forms of the molecule and of the products near the path's two ends, and the ways between those and the path weren't followed. The energy of reaction is that of the products' lowest form found. Where the film relaxed lower once the gas was taken away, energies count from that. Rates are for one bond, by harmonic transition-state theory, with no tunnelling or back reaction. Only the molecule, M, X and X's own H vibrate, none more softly than 60 cm⁻¹. A prefactor goes with the barrier as given, and so holds the zero-point term. The rate at 1 bar is the rate once there times the chance that a molecule is there, in equilibrium with an ideal gas, and free energies have each gas at 1 bar. The film needn't last at these temperatures.", "search": "The cells have 240 such bonds. The potential searched 24 at random, and 24 more whose tops or products were their cell's lowest in a quicker look at the rest. At the random ones it found a saddle at 21 and products that didn't last at 3. Those counts aren't DFT's. At each bond with a barrier the potential then tried eight more poses of the intact molecule, and any in which the film had moved far or settled was passed over. DFT relaxed the lowest if it looked likely to add at least 0.08 eV and a tenth to the barrier, beyond any lasting change of the film at the path's start. ", "summary_eV": {"the lowest top over the free gas": {"r²SCAN+rVV10": 0.0, "r²SCAN": 0.3, "rev-vdW-DF2": 0.14, "PBE0-D3(BJ)": 0.34, "note": "M and X stay bonded."}, "the barrier at the bond with the lowest top": {"r²SCAN+rVV10": 0.49, "r²SCAN": 0.5, "rev-vdW-DF2": 0.43, "PBE0-D3(BJ)": 0.55, "note": "M and X stay bonded."}, "the lowest energy of reaction": {"r²SCAN+rVV10": -1.39, "r²SCAN": -1.13, "rev-vdW-DF2": -1.16, "PBE0-D3(BJ)": -1.24}, "a typical top over the free gas": {"r²SCAN+rVV10": 1.03, "r²SCAN": 1.31, "rev-vdW-DF2": 1.08, "PBE0-D3(BJ)": 1.21, "note": "It's over 3 bonds. M and X stay bonded at 1 of them. A doubt at one of them: The path's stretches weren't all joined by saddles' own descents, so it may have a further hump. A doubt at one of them: The path's stretches weren't all joined by saddles' own descents, so it may have a further hump. The path's own end is only 0.12 eV under its top, so the way on to the products' lowest form may pass higher."}, "a typical barrier": {"r²SCAN+rVV10": 1.72, "r²SCAN": 1.75, "rev-vdW-DF2": 1.58, "PBE0-D3(BJ)": 1.81, "note": "It's over 3 bonds. M and X stay bonded at 1 of them. A doubt at one of them: The path's stretches weren't all joined by saddles' own descents, so it may have a further hump. A doubt at one of them: The path's stretches weren't all joined by saddles' own descents, so it may have a further hump. The path's own end is only 0.12 eV under its top, so the way on to the products' lowest form may pass higher."}, "a typical energy of reaction": {"r²SCAN+rVV10": 0.28, "r²SCAN": 0.54, "rev-vdW-DF2": 0.43, "PBE0-D3(BJ)": 0.39, "note": "It's over 3 bonds. M and X stay bonded at 1 of them."}}, "methods_agree_on": {"the sign of the lowest energy of reaction": true, "the sign of a typical energy of reaction": true, "the order of the bonds' tops": false, "the order of their energies of reaction": true}, "bonds": [{"cell": 1, "atoms_M_and_X": [98, 33], "chosen_for": "a low top", "outcome": "The path has one saddle. The barrier counts from another minimum of the molecule's, which lies 0.18 eV under the path's start. The molecule rests on another atom than M, and the barrier includes its move from there, where it may split more easily. With the rest of the film held, the reacting atoms have no unstable vibration at the top, so their softest stands in for it, and any rate is rougher. The products' lowest form is 0.35 eV under the path's own end. M and X stay bonded in the products.", "over_the_free_gas_and_the_bare_film_eV": {"before the top": {"r²SCAN+rVV10": -0.69, "r²SCAN": -0.42, "rev-vdW-DF2": -0.52, "PBE0-D3(BJ)": -0.53}, "top": {"r²SCAN+rVV10": 0.03, "r²SCAN": 0.3, "rev-vdW-DF2": 0.21, "PBE0-D3(BJ)": 0.18}, "products": {"r²SCAN+rVV10": -0.43, "r²SCAN": -0.16, "rev-vdW-DF2": -0.28, "PBE0-D3(BJ)": -0.3}}, "barrier_eV": {"r²SCAN+rVV10": 0.72, "r²SCAN": 0.72, "rev-vdW-DF2": 0.72, "PBE0-D3(BJ)": 0.71}, "r²SCAN+rVV10": {"zero-point_energies_to_add_eV": {"before the top": 0.06, "top": 0.09, "products": 0.12}, "bare_film": {"M's_neighbours_Å": "O 1.59, O 1.63, O 1.65, O 1.65", "X's_neighbours_Å": "Si 1.59, La 2.28, La 2.50", "angles_at_X_from_M_degrees": [105, 141], "distances_Å": {"M–X": 1.59}, "Bader_charges": {"M": 3.21, "X": -1.53}, "gap_at_Γ_eV": {"r²SCAN+rVV10": 4.9, "PBE0-D3(BJ)": 6.96}}, "before the top": {"distances_Å": {"M–X": 1.59, "M–Y": 2.93, "Y–H": 1.11, "X–H": 3.98}, "Bader_charges": {"M": 3.21, "X": -1.53, "Y": -1.37, "H": 0.64}, "Y's_neighbours_Å": "H 1.00, H 1.11, La 2.52, La 2.66", "other_bonds_changed": {"made": {"La–O": 4, "La–O(Y)": 2}, "parted": {"La–O": 5}}, "gap_at_Γ_eV": {"r²SCAN+rVV10": 4.84, "PBE0-D3(BJ)": 6.91}}, "top": {"distances_Å": {"M–X": 1.66, "M–Y": 2.51, "Y–H": 1.96, "X–H": 1.0}, "Bader_charges": {"M": 3.22, "X": -1.49, "Y": -1.35, "H": 0.66}, "other_bonds_changed": {"made": {"La–O": 2, "La–O(Y)": 2}, "parted": {"La–O": 4}}, "gap_at_Γ_eV": {"r²SCAN+rVV10": 4.8, "PBE0-D3(BJ)": 6.88}}, "products": {"distances_Å": {"M–X": 1.72, "M–Y": 1.83, "Y–H": 3.36, "X–H": 0.97}, "Bader_charges": {"M": 3.23, "X": -1.45, "Y": -1.46, "H": 0.64}, "Y's_neighbours_Å": "H 1.00, Si 1.83, La 2.51, La 2.66", "other_bonds_changed": {"made": {"La–O": 2, "La–O(Y)": 2}, "parted": {"La–O": 1}}, "gap_at_Γ_eV": {"r²SCAN+rVV10": 4.91, "PBE0-D3(BJ)": 7.0}}, "atoms_about_M_at_the_top_Å": "Si(M) 0.00 0.00 0.00; O 0.11 -1.50 0.59; O 1.02 0.49 -1.18; O 0.44 1.05 1.21; O(X) -1.48 0.56 -0.53; H(H) -1.76 0.04 -1.33; O(Y) -0.66 -1.47 -1.92; O -2.18 0.22 2.16; H -1.28 -1.29 -2.65; La 1.69 -1.51 -2.52; La -0.57 1.77 -2.91; La -1.18 -3.46 -0.75; O -2.36 0.30 -2.96; La -3.78 0.54 0.34; O -3.42 -1.81 -0.28; O 1.25 -3.73 -1.45; O 0.51 -1.71 -4.61; O -0.90 -3.74 -3.35", "rates": {"25 °C": {"log10_prefactor_per_s": 12.1, "log10_rate_once_there_per_s": 0.0, "log10_rate_at_1_bar_per_s": 0.0, "its_range_over_the_methods": [-1.7, 0.0], "free_energy_of_reaction_eV": 0.16}, "400 °C": {"log10_prefactor_per_s": 12.7, "log10_rate_once_there_per_s": 7.3, "log10_rate_at_1_bar_per_s": 3.6, "its_range_over_the_methods": [1.6, 3.6], "free_energy_of_reaction_eV": 0.82}, "900 °C": {"log10_prefactor_per_s": 12.9, "log10_rate_once_there_per_s": 9.8, "log10_rate_at_1_bar_per_s": 4.1, "its_range_over_the_methods": [2.9, 4.1], "free_energy_of_reaction_eV": 1.66}}}, "doubts": ["Some of these results are doubtful; see the notes after them."], "notes_on_the_results": {"doubts": ["The path's own end is only 0.13 eV under its top, so the way on to the products' lowest form may pass higher."]}}, {"cell": 1, "atoms_M_and_X": [107, 52], "chosen_for": "being typical", "outcome": "The path has 3 saddles. The molecule rests on another atom than M, and the barrier includes its move from there, where it may split more easily. With the rest of the film held, the reacting atoms have no unstable vibration at the top, so their softest stands in for it, and any rate is rougher.", "over_the_free_gas_and_the_bare_film_eV": {"before the top": {"r²SCAN+rVV10": -0.36, "r²SCAN": -0.11, "rev-vdW-DF2": -0.16, "PBE0-D3(BJ)": -0.28}, "top": {"r²SCAN+rVV10": 1.13, "r²SCAN": 1.41, "rev-vdW-DF2": 1.18, "PBE0-D3(BJ)": 1.32}, "products": {"r²SCAN+rVV10": 0.01, "r²SCAN": 0.29, "rev-vdW-DF2": 0.16, "PBE0-D3(BJ)": 0.25}}, "barrier_eV": {"r²SCAN+rVV10": 1.49, "r²SCAN": 1.52, "rev-vdW-DF2": 1.34, "PBE0-D3(BJ)": 1.6}, "r²SCAN+rVV10": {"zero-point_energies_to_add_eV": {"before the top": 0.13, "top": 0.08, "products": 0.08}, "each_step's_start,_saddle_and_end_over_the_path's_start,_at_the_search's_settings,_eV": [[0.0, 0.97, 0.47], [0.47, 1.23, 1.13], [1.26, 1.49, 0.36]], "bare_film": {"M's_neighbours_Å": "O 1.60, O 1.62, O 1.63, O 1.64", "X's_neighbours_Å": "Si 1.64, La 2.31, La 2.41", "angles_at_X_from_M_degrees": [95, 118], "distances_Å": {"M–X": 1.64}, "Bader_charges": {"M": 3.22, "X": -1.51}, "gap_at_Γ_eV": {"r²SCAN+rVV10": 4.9, "PBE0-D3(BJ)": 6.96}}, "before the top": {"distances_Å": {"M–X": 1.64, "M–Y": 3.11, "Y–H": 1.01, "X–H": 2.87}, "Bader_charges": {"M": 3.22, "X": -1.5, "Y": -1.32, "H": 0.66}, "Y's_neighbours_Å": "H 0.98, H 1.01, La 2.55", "other_bonds_changed": {"made": {"La–O(Y)": 1}}, "gap_at_Γ_eV": {"r²SCAN+rVV10": 4.79, "PBE0-D3(BJ)": 6.95}}, "top": {"distances_Å": {"M–X": 2.32, "M–Y": 1.75, "Y–H": 2.72, "X–H": 0.97}, "Bader_charges": {"M": 3.19, "X": -1.36, "Y": -1.41, "H": 0.63}, "other_bonds_changed": {"made": {"La–O(Y)": 2}}, "gap_at_Γ_eV": {"r²SCAN+rVV10": 4.74, "PBE0-D3(BJ)": 6.91}}, "products": {"distances_Å": {"M–X": 3.13, "M–Y": 1.68, "Y–H": 3.09, "X–H": 0.97}, "Bader_charges": {"M": 3.21, "X": -1.34, "Y": -1.5, "H": 0.64}, "Y's_neighbours_Å": "H 1.04, Si 1.68, La 2.86, La 2.88, La 2.98", "other_bonds_changed": {"made": {"La–O(Y)": 2, "La–O": 1}, "parted": {"La–O": 1}}, "gap_at_Γ_eV": {"r²SCAN+rVV10": 4.87, "PBE0-D3(BJ)": 6.98}}, "atoms_about_M_at_the_top_Å": "Si(M) 0.00 0.00 0.00; O 1.11 -0.06 1.18; O -0.78 -1.44 0.13; O 0.34 0.00 -1.61; O(Y) 0.03 1.75 0.13; H -0.14 2.18 -0.72; O(X) -2.19 0.75 -0.14; H(H) -2.27 0.96 -1.08; Si -0.39 0.15 -3.05; La 2.57 1.81 1.02; La -3.01 -1.22 0.90; La -1.97 2.64 1.47; O -2.43 0.38 2.69; O -2.00 0.30 -3.09; O 2.36 2.56 -1.38; O -0.26 2.54 2.86; O 0.82 4.16 -0.02; O -2.20 3.11 -2.31; O -4.46 2.48 0.14", "rates": {"25 °C": {"log10_prefactor_per_s": 13.5, "log10_rate_once_there_per_s": -11.7, "log10_rate_at_1_bar_per_s": -15.5, "its_range_over_the_methods": [-20.2, -15.5], "free_energy_of_reaction_eV": 0.54}, "400 °C": {"log10_prefactor_per_s": 13.3, "log10_rate_once_there_per_s": 2.2, "log10_rate_at_1_bar_per_s": -4.3, "its_range_over_the_methods": [-6.4, -4.3], "free_energy_of_reaction_eV": 1.16}, "900 °C": {"log10_prefactor_per_s": 13.4, "log10_rate_once_there_per_s": 7.0, "log10_rate_at_1_bar_per_s": -0.3, "its_range_over_the_methods": [-1.5, -0.3], "free_energy_of_reaction_eV": 1.95}}}, "doubts": ["Some of these results are doubtful; see the notes after them."], "notes_on_the_results": {"doubts": ["The path's stretches weren't all joined by saddles' own descents, so it may have a further hump."]}}, {"cell": 1, "atoms_M_and_X": [107, 57], "chosen_for": "being typical", "outcome": "The path has 3 saddles. The barrier counts from another minimum of the molecule's, which lies 0.30 eV under the path's start. The molecule rests on another atom than M, and the barrier includes its move from there, where it may split more easily. With the rest of the film held, the reacting atoms have no unstable vibration at the top, so their softest stands in for it, and any rate is rougher. The products' lowest form is 0.56 eV under the path's own end.", "over_the_free_gas_and_the_bare_film_eV": {"before the top": {"r²SCAN+rVV10": -0.69, "r²SCAN": -0.42, "rev-vdW-DF2": -0.52, "PBE0-D3(BJ)": -0.54}, "top": {"r²SCAN+rVV10": 0.92, "r²SCAN": 1.21, "rev-vdW-DF2": 0.97, "PBE0-D3(BJ)": 1.17}, "products": {"r²SCAN+rVV10": 0.23, "r²SCAN": 0.48, "rev-vdW-DF2": 0.43, "PBE0-D3(BJ)": 0.33}}, "barrier_eV": {"r²SCAN+rVV10": 1.61, "r²SCAN": 1.63, "rev-vdW-DF2": 1.49, "PBE0-D3(BJ)": 1.7}, "r²SCAN+rVV10": {"zero-point_energies_to_add_eV": {"before the top": 0.06, "top": 0.1, "products": 0.09}, "each_step's_start,_saddle_and_end_over_the_path's_start,_at_the_search's_settings,_eV": [[0.0, 0.72, 0.67], [0.38, 0.75, 0.64], [0.64, 1.32, 1.2]], "bare_film": {"M's_neighbours_Å": "O 1.60, O 1.62, O 1.63, O 1.64", "X's_neighbours_Å": "Si 1.60, La 2.35, La 2.78", "angles_at_X_from_M_degrees": [124, 134], "distances_Å": {"M–X": 1.6}, "Bader_charges": {"M": 3.22, "X": -1.55}, "gap_at_Γ_eV": {"r²SCAN+rVV10": 4.9, "PBE0-D3(BJ)": 6.96}}, "before the top": {"distances_Å": {"M–X": 1.6, "M–Y": 3.71, "Y–H": 1.0, "X–H": 1.68}, "Bader_charges": {"M": 3.22, "X": -1.54, "Y": -1.36, "H": 0.66}, "Y's_neighbours_Å": "H 1.00, H 1.10, La 2.53, La 2.66", "other_bonds_changed": {"made": {"La–O": 4, "La–O(Y)": 2}, "parted": {"La–O": 5}}, "gap_at_Γ_eV": {"r²SCAN+rVV10": 4.84, "PBE0-D3(BJ)": 6.92}}, "top": {"distances_Å": {"M–X": 2.44, "M–Y": 1.67, "Y–H": 2.35, "X–H": 0.98}, "Bader_charges": {"M": 3.21, "X": -1.34, "Y": -1.49, "H": 0.6}, "other_bonds_changed": {"made": {"La–O(Y)": 1, "La–O": 2}, "parted": {"La–O": 1}}, "gap_at_Γ_eV": {"r²SCAN+rVV10": 4.87, "PBE0-D3(BJ)": 7.09}}, "products": {"distances_Å": {"M–X": 3.36, "M–Y": 1.63, "Y–H": 2.69, "X–H": 0.99}, "Bader_charges": {"M": 3.21, "X": -1.32, "Y": -1.53, "H": 0.62}, "Y's_neighbours_Å": "H 1.05, Si 1.63, La 2.56", "other_bonds_changed": {"made": {"La–O(Y)": 1, "La–O": 2, "La–O(X)": 1}, "parted": {"La–O(X)": 1, "La–O": 1}}, "gap_at_Γ_eV": {"r²SCAN+rVV10": 4.85, "PBE0-D3(BJ)": 6.94}}, "atoms_about_M_at_the_top_Å": "Si(M) 0.00 0.00 0.00; O -0.62 0.79 1.29; O 0.57 0.99 -1.17; O -1.33 -0.66 -0.73; O(Y) 0.61 -1.50 0.38; H 1.49 -1.71 0.79; O(X) 1.97 0.42 1.37; H(H) 2.47 -0.42 1.35; Si 0.12 0.77 -2.74; La -2.56 -0.72 1.27; La -0.04 -2.88 -1.55; O 2.47 -2.27 -1.67; La 0.79 0.82 3.74; O 3.08 -2.16 1.10; La 3.22 2.34 1.23; Si 3.56 -2.25 -0.48; O 4.58 -0.97 -0.59; O 2.97 1.49 3.77", "rates": {"25 °C": {"log10_prefactor_per_s": 11.9, "log10_rate_once_there_per_s": -15.3, "log10_rate_at_1_bar_per_s": -15.3, "its_range_over_the_methods": [-17.2, -13.5], "free_energy_of_reaction_eV": 0.78}, "400 °C": {"log10_prefactor_per_s": 12.6, "log10_rate_once_there_per_s": 0.5, "log10_rate_at_1_bar_per_s": -3.1, "its_range_over_the_methods": [-5.3, -3.1], "free_energy_of_reaction_eV": 1.44}, "900 °C": {"log10_prefactor_per_s": 12.8, "log10_rate_once_there_per_s": 5.9, "log10_rate_at_1_bar_per_s": 0.2, "its_range_over_the_methods": [-1.0, 0.2], "free_energy_of_reaction_eV": 2.3}}}, "doubts": ["Some of these results are doubtful; see the notes after them."], "notes_on_the_results": {"doubts": ["The path's stretches weren't all joined by saddles' own descents, so it may have a further hump.", "The path's own end is only 0.12 eV under its top, so the way on to the products' lowest form may pass higher."]}}, {"cell": 2, "atoms_M_and_X": [93, 43], "chosen_for": "being typical", "outcome": "The path has one saddle. The barrier counts from another minimum of the molecule's, which lies 1.13 eV under the path's start. The molecule rests on another atom than M, and the barrier includes its move from there, where it may split more easily. The products' lowest form is 0.12 eV under the path's own end. M and X stay bonded in the products.", "over_the_free_gas_and_the_bare_film_eV": {"before the top": {"r²SCAN+rVV10": -1.03, "r²SCAN": -0.78, "rev-vdW-DF2": -0.83, "PBE0-D3(BJ)": -0.98}, "top": {"r²SCAN+rVV10": 1.05, "r²SCAN": 1.31, "rev-vdW-DF2": 1.08, "PBE0-D3(BJ)": 1.15}, "products": {"r²SCAN+rVV10": 0.6, "r²SCAN": 0.86, "rev-vdW-DF2": 0.69, "PBE0-D3(BJ)": 0.61}}, "barrier_eV": {"r²SCAN+rVV10": 2.07, "r²SCAN": 2.09, "rev-vdW-DF2": 1.9, "PBE0-D3(BJ)": 2.13}, "r²SCAN+rVV10": {"zero-point_energies_to_add_eV": {"before the top": 0.13, "top": 0.03, "products": 0.12}, "top's_imaginary_wavenumber_with_the_rest_of_the_film_held_per_cm": 786, "bare_film": {"M's_neighbours_Å": "O 1.59, O 1.63, O 1.64, O 1.64", "X's_neighbours_Å": "Si 1.59, La 2.34, La 2.54", "angles_at_X_from_M_degrees": [95, 119], "distances_Å": {"M–X": 1.59}, "Bader_charges": {"M": 3.22, "X": -1.52}, "gap_at_Γ_eV": {"r²SCAN+rVV10": 4.51, "PBE0-D3(BJ)": 6.59}}, "before the top": {"distances_Å": {"M–X": 1.58, "M–Y": 3.94, "Y–H": 0.99, "X–H": 1.72}, "Bader_charges": {"M": 3.22, "X": -1.53, "Y": -1.32, "H": 0.65}, "Y's_neighbours_Å": "H 0.99, H 1.02, La 2.54, La 2.56", "other_bonds_changed": {"made": {"La–O(Y)": 2}, "parted": {"La–O": 1}}, "gap_at_Γ_eV": {"r²SCAN+rVV10": 4.65, "PBE0-D3(BJ)": 6.74}}, "top": {"distances_Å": {"M–X": 1.7, "M–Y": 1.93, "Y–H": 1.35, "X–H": 1.12}, "Bader_charges": {"M": 3.23, "X": -1.48, "Y": -1.4, "H": 0.63}, "other_bonds_changed": {"made": {"La–O": 1}, "parted": {"La–O": 2}}, "gap_at_Γ_eV": {"r²SCAN+rVV10": 4.51, "PBE0-D3(BJ)": 6.64}}, "products": {"distances_Å": {"M–X": 1.7, "M–Y": 1.78, "Y–H": 2.78, "X–H": 0.99}, "Bader_charges": {"M": 3.24, "X": -1.48, "Y": -1.46, "H": 0.67}, "Y's_neighbours_Å": "H 0.99, Si 1.78, La 2.70", "other_bonds_changed": {"made": {"La–O": 2, "La–O(Y)": 1}, "parted": {"La–O": 2}}, "gap_at_Γ_eV": {"r²SCAN+rVV10": 4.36, "PBE0-D3(BJ)": 6.45}}, "atoms_about_M_at_the_top_Å": "Si(M) 0.00 0.00 0.00; O 1.34 0.89 -0.40; O 0.22 -1.07 1.25; O(X) -1.51 0.64 -0.42; O 0.01 -1.22 -1.20; O(Y) -0.38 1.28 1.39; H(H) -1.46 1.11 0.60; H -0.17 2.21 1.09; Si 2.79 0.22 -0.77; Si 1.10 -0.70 2.60; La -2.39 -1.06 -2.01; O -1.03 0.61 -3.37; La -1.70 2.44 -2.12; O 0.18 0.05 3.70; O -0.17 3.75 0.56; O -3.73 -1.03 -0.01; Si 0.10 1.67 3.85; O 1.13 2.73 3.16; O -3.77 1.12 -1.90; O -1.41 2.25 3.65; O -3.62 1.10 2.59", "rates": {"25 °C": {"log10_prefactor_per_s": 14.5, "log10_rate_once_there_per_s": -20.6, "log10_rate_at_1_bar_per_s": -20.6, "its_range_over_the_methods": [-21.6, -17.7], "free_energy_of_reaction_eV": 1.18}, "400 °C": {"log10_prefactor_per_s": 13.7, "log10_rate_once_there_per_s": -1.8, "log10_rate_at_1_bar_per_s": -3.5, "its_range_over_the_methods": [-5.4, -3.5], "free_energy_of_reaction_eV": 1.83}, "900 °C": {"log10_prefactor_per_s": 13.5, "log10_rate_once_there_per_s": 4.6, "log10_rate_at_1_bar_per_s": 0.0, "its_range_over_the_methods": [-1.1, 0.0], "free_energy_of_reaction_eV": 2.67}}}}, {"cell": 2, "atoms_M_and_X": [100, 27], "chosen_for": "being typical", "no_result": "r²SCAN+rVV10 gave no result here. The search hadn't ended after 81 DFT calculations."}, {"cell": 3, "atoms_M_and_X": [96, 73], "chosen_for": "a low top", "outcome": "The path has 2 saddles. The molecule rests on another atom than M, and the barrier includes its move from there, where it may split more easily. M and X stay bonded in the products.", "over_the_free_gas_and_the_bare_film_eV": {"before the top": {"r²SCAN+rVV10": -0.48, "r²SCAN": -0.2, "rev-vdW-DF2": -0.29, "PBE0-D3(BJ)": -0.21}, "top": {"r²SCAN+rVV10": 0.0, "r²SCAN": 0.3, "rev-vdW-DF2": 0.14, "PBE0-D3(BJ)": 0.34}, "products": {"r²SCAN+rVV10": -0.16, "r²SCAN": 0.13, "rev-vdW-DF2": -0.02, "PBE0-D3(BJ)": 0.15}}, "barrier_eV": {"r²SCAN+rVV10": 0.49, "r²SCAN": 0.5, "rev-vdW-DF2": 0.43, "PBE0-D3(BJ)": 0.55}, "r²SCAN+rVV10": {"zero-point_energies_to_add_eV": {"before the top": 0.11, "top": 0.07, "products": 0.11}, "top's_imaginary_wavenumber_with_the_rest_of_the_film_held_per_cm": 106, "each_step's_start,_saddle_and_end_over_the_path's_start,_at_the_search's_settings,_eV": [[0.0, 0.31, 0.2], [0.21, 0.49, 0.32]], "bare_film": {"M's_neighbours_Å": "O 1.61, O 1.63, O 1.64, O 1.66", "X's_neighbours_Å": "Si 1.61, La 2.41, La 2.62", "angles_at_X_from_M_degrees": [115, 144], "distances_Å": {"M–X": 1.61}, "Bader_charges": {"M": 3.21, "X": -1.55}, "gap_at_Γ_eV": {"r²SCAN+rVV10": 4.59, "PBE0-D3(BJ)": 6.68}}, "before the top": {"distances_Å": {"M–X": 1.6, "M–Y": 3.01, "Y–H": 1.02, "X–H": 1.55}, "Bader_charges": {"M": 3.21, "X": -1.53, "Y": -1.32, "H": 0.65}, "Y's_neighbours_Å": "H 0.97, H 1.02, La 2.64, La 2.80", "other_bonds_changed": {"made": {"La–O(Y)": 2, "La–O": 8}, "parted": {"La–O": 2, "La–O(X)": 1}}, "gap_at_Γ_eV": {"r²SCAN+rVV10": 4.58, "PBE0-D3(BJ)": 6.73}}, "top": {"distances_Å": {"M–X": 1.71, "M–Y": 2.33, "Y–H": 2.38, "X–H": 0.97}, "Bader_charges": {"M": 3.19, "X": -1.45, "Y": -1.35, "H": 0.63}, "other_bonds_changed": {"made": {"La–O(Y)": 2, "La–O": 8}, "parted": {"La–O": 3, "La–O(X)": 1}}, "gap_at_Γ_eV": {"r²SCAN+rVV10": 4.56, "PBE0-D3(BJ)": 6.7}}, "products": {"distances_Å": {"M–X": 1.77, "M–Y": 1.83, "Y–H": 2.19, "X–H": 0.98}, "Bader_charges": {"M": 3.23, "X": -1.44, "Y": -1.43, "H": 0.63}, "Y's_neighbours_Å": "H 0.97, Si 1.83, La 2.62", "other_bonds_changed": {"made": {"La–O": 5, "La–O(Y)": 1, "La–O(X)": 1}, "parted": {"La–O": 1, "La–O(X)": 1}}, "gap_at_Γ_eV": {"r²SCAN+rVV10": 4.56, "PBE0-D3(BJ)": 6.69}}, "atoms_about_M_at_the_top_Å": "Si(M) 0.00 0.00 0.00; O 0.64 1.28 0.79; O -1.08 0.73 -1.00; O -1.12 -0.72 0.98; O(X) 1.11 -1.30 0.07; H(H) 2.02 -1.01 -0.09; O(Y) 1.26 0.26 -1.95; H 1.88 0.93 -1.63; O -1.13 -2.09 -1.66; La 1.17 -2.32 -2.40; La -0.90 1.22 -3.20; O 3.10 -2.86 -0.88; O 4.21 0.91 -0.24; O 0.23 -0.66 -4.41; O 2.95 -1.36 -3.73", "rates": {"25 °C": {"log10_prefactor_per_s": 13.3, "log10_rate_once_there_per_s": 5.1, "log10_rate_at_1_bar_per_s": 3.7, "its_range_over_the_methods": [-1.9, 3.7], "free_energy_of_reaction_eV": 0.41}, "400 °C": {"log10_prefactor_per_s": 13.2, "log10_rate_once_there_per_s": 9.6, "log10_rate_at_1_bar_per_s": 4.3, "its_range_over_the_methods": [1.8, 4.3], "free_energy_of_reaction_eV": 1.03}, "900 °C": {"log10_prefactor_per_s": 13.3, "log10_rate_once_there_per_s": 11.2, "log10_rate_at_1_bar_per_s": 4.7, "its_range_over_the_methods": [3.3, 4.7], "free_energy_of_reaction_eV": 1.81}}}}, {"cell": 3, "atoms_M_and_X": [109, 87], "chosen_for": "low products", "outcome": "The path has one saddle. The molecule rests on another atom than M, and the barrier includes its move from there, where it may split more easily. The products' lowest form is 1.01 eV under the path's own end.", "over_the_free_gas_and_the_bare_film_eV": {"before the top": {"r²SCAN+rVV10": -0.62, "r²SCAN": -0.34, "rev-vdW-DF2": -0.45, "PBE0-D3(BJ)": -0.4}, "top": {"r²SCAN+rVV10": 0.56, "r²SCAN": 0.83, "rev-vdW-DF2": 0.67, "PBE0-D3(BJ)": 0.69}, "products": {"r²SCAN+rVV10": -1.39, "r²SCAN": -1.13, "rev-vdW-DF2": -1.16, "PBE0-D3(BJ)": -1.24}}, "barrier_eV": {"r²SCAN+rVV10": 1.18, "r²SCAN": 1.17, "rev-vdW-DF2": 1.12, "PBE0-D3(BJ)": 1.09}, "r²SCAN+rVV10": {"zero-point_energies_to_add_eV": {"before the top": 0.12, "top": 0.09, "products": 0.11}, "top's_imaginary_wavenumber_with_the_rest_of_the_film_held_per_cm": 137, "bare_film": {"M's_neighbours_Å": "O 1.61, O 1.62, O 1.62, O 1.65", "X's_neighbours_Å": "Si 1.62, La 2.44, La 2.45", "angles_at_X_from_M_degrees": [100, 145], "distances_Å": {"M–X": 1.62}, "Bader_charges": {"M": 3.23, "X": -1.54}, "gap_at_Γ_eV": {"r²SCAN+rVV10": 4.59, "PBE0-D3(BJ)": 6.68}}, "before the top": {"distances_Å": {"M–X": 1.64, "M–Y": 3.05, "Y–H": 1.0, "X–H": 2.46}, "Bader_charges": {"M": 3.22, "X": -1.55, "Y": -1.34, "H": 0.67}, "Y's_neighbours_Å": "H 0.99, H 1.00, La 2.46", "other_bonds_changed": {"made": {"La–O": 1, "La–O(Y)": 1}}, "gap_at_Γ_eV": {"r²SCAN+rVV10": 4.62, "PBE0-D3(BJ)": 6.73}}, "top": {"distances_Å": {"M–X": 1.73, "M–Y": 2.35, "Y–H": 1.93, "X–H": 0.98}, "Bader_charges": {"M": 3.2, "X": -1.48, "Y": -1.34, "H": 0.66}, "other_bonds_changed": {"made": {"La–O(Y)": 2, "La–O": 1}, "parted": {"La–O": 1}}, "gap_at_Γ_eV": {"r²SCAN+rVV10": 4.58, "PBE0-D3(BJ)": 6.72}}, "products": {"distances_Å": {"M–X": 3.34, "M–Y": 1.66, "Y–H": 2.99, "X–H": 0.98}, "Bader_charges": {"M": 3.23, "X": -1.37, "Y": -1.51, "H": 0.64}, "Y's_neighbours_Å": "H 0.99, Si 1.66, La 2.67, La 3.00", "other_bonds_changed": {"made": {"La–O": 6, "La–O(X)": 1, "La–O(Y)": 1}, "parted": {"La–O": 4}}, "gap_at_Γ_eV": {"r²SCAN+rVV10": 4.72, "PBE0-D3(BJ)": 6.74}}, "atoms_about_M_at_the_top_Å": "Si(M) 0.00 0.00 0.00; O -1.46 0.01 0.69; O 0.15 0.45 -1.57; O 0.38 -1.61 0.05; O(X) 1.57 0.37 0.62; H(H) 1.59 1.35 0.74; O(Y) -0.16 2.03 1.16; Si -0.68 -2.67 0.67; Si -0.91 1.42 -2.45; H 0.27 2.89 1.04; O -1.49 2.41 -1.34; La 0.06 0.64 3.25; La 2.80 0.68 -1.74; O 1.64 2.86 -0.80; La -2.59 2.23 0.72; La 3.48 -0.83 2.18; O 2.27 1.53 3.20; O -1.81 2.23 3.26; O 4.45 -0.02 -0.10; O 3.56 2.83 1.33; O -0.11 4.83 1.01; Si 2.87 2.96 2.81", "rates": {"25 °C": {"log10_prefactor_per_s": 12.7, "log10_rate_once_there_per_s": -7.3, "log10_rate_at_1_bar_per_s": -7.4, "its_range_over_the_methods": [-10.7, -7.4], "free_energy_of_reaction_eV": -0.83}, "400 °C": {"log10_prefactor_per_s": 12.6, "log10_rate_once_there_per_s": 3.7, "log10_rate_at_1_bar_per_s": -0.3, "its_range_over_the_methods": [-2.3, -0.3], "free_energy_of_reaction_eV": -0.19}, "900 °C": {"log10_prefactor_per_s": 12.6, "log10_rate_once_there_per_s": 7.5, "log10_rate_at_1_bar_per_s": 1.9, "its_range_over_the_methods": [0.7, 1.9], "free_energy_of_reaction_eV": 0.62}}}, "doubts": ["Some of these results are doubtful; see the notes after them."], "notes_on_the_results": {"doubts": ["The path's stretches weren't all joined by saddles' own descents, so it may have a further hump."]}}], "run_times": ["r²SCAN+rVV10 relaxation of the film alone, in VASP, 3 runs (110 atoms): 386 to 2,572 s each on 16 vCPUs (AMD EPYC, Intel Xeon).", "a search for the reaction's paths with the learned potential PET-MAD and D3(BJ), 3 runs (113 atoms): 6,536 to 9,769 s each on 8 vCPUs (AMD EPYC).", "r²SCAN+rVV10 search for the saddle and its two sides, in VASP, with the learned potential PET-MAD choosing the steps, 7 runs (113 atoms): 3,698 to 29,275 s each on 16 vCPUs (AMD EPYC, Intel Xeon).", "r²SCAN+rVV10 relaxation of the products, in VASP, with the learned potential PET-MAD choosing the steps, 7 runs (113 atoms): 570 to 707 s each on 16 vCPUs (AMD EPYC, Intel Xeon).", "r²SCAN+rVV10 relaxation of the film once the gas is taken out, in VASP, with the learned potential PET-MAD choosing the steps, 7 runs (110 atoms): 892 to 3,545 s each on 16 vCPUs (AMD EPYC, Intel Xeon).", "a search for the molecule's other poses with the learned potential PET-MAD and D3(BJ), 6 runs (113 atoms): 98 to 230 s each on 4 vCPUs (AMD EPYC, Intel Xeon).", "single points in r²SCAN+rVV10, then rev-vdW-DF2, then r²SCAN, then PBE0-D3(BJ), in VASP, 22 runs (3 to 113 atoms): 158 to 7,725 s each on 16 vCPUs (AMD EPYC, Intel Xeon).", "r²SCAN+rVV10 vibrations of the reacting atoms, by finite differences, in VASP, 24 runs (110 to 113 atoms): 1,386 to 13,162 s each on 16 vCPUs (AMD EPYC, Intel Xeon).", "r²SCAN+rVV10 single points with no spin, opposed spins and as a triplet, in VASP, 12 runs (113 atoms): 1,056 to 3,629 s each on 16 vCPUs (AMD EPYC, Intel Xeon).", "r²SCAN+rVV10 relaxation of the intact molecule, in VASP, with the learned potential PET-MAD choosing the steps (113 atoms): 416 s on 16 vCPUs (AMD EPYC).", "r²SCAN+rVV10 relaxation and vibrations of the free gas, in VASP (3 atoms): 507 s on 16 vCPUs (Intel Xeon)."]}